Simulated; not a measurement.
{"formula": "CsBi3Se5", "space_group": "Pnma", "property": "relaxed structure and ground state", "method": {"name": "PBEsol", "program": "VASP 6.6.1", "in_general": "The crystal is relaxed with density functional theory in VASP, a plane-wave PAW code, using PBEsol, a GGA functional, with spin. DFT starts from a learned potential's guess (PET-MAD or PET-OMat) where that lies near the starting structure, and from the starting structure too where the guess goes far. A few collinear magnetic orders are tried wherever a moment survives, and the relaxation keeps the starting symmetry unless such an order lowers it. All this is at 0 K, for perfectly ordered crystals, without zero-point energy, spin–orbit coupling, a Hubbard U or long-range dispersion forces. VASP gives the energies, forces and stresses, and our own optimiser moves the atoms and the cell, with the stress corrected for the finite cutoff.", "caveats": ["Spin–orbit coupling, which is left out, may narrow or close this gap. In our tests on 266 insulators with bismuth, pooled over methods from PBE and r²SCAN to hybrids and G₀W₀, it took 0.45 eV off the gap in the median, and up to 1.7."]}, "values": {"volume_Å3_per_atom": 32.1, "density_g_per_cm3": 6.64, "formation_energy_eV_per_atom": -0.575, "band_gap_eV": 0.92, "least_direct_gap_eV": 1.04, "magnetic_order": "none"}, "structure": {"cell": {"a": 22.58, "b": 4.142, "c": 12.355}, "sites": [["Cs", "4c", 0.2133, 0.25, 0.0101], ["Bi", "4c", 0.0245, 0.25, 0.1362], ["Bi", "4c", 0.1223, 0.25, 0.6965], ["Bi", "4c", 0.4263, 0.25, 0.9077], ["Se", "4c", 0.0631, 0.25, 0.9155], ["Se", "4c", 0.155, 0.25, 0.4725], ["Se", "4c", 0.3014, 0.25, 0.2532], ["Se", "4c", 0.3884, 0.25, 0.6932], ["Se", "4c", 0.4797, 0.25, 0.1388]], "relaxed_in": "PBEsol", "starting_structure": "a measured one from the Crystallography Open Database", "before_relaxation": {"space_group": "Pnma", "cell": {"a": 22.74, "b": 4.171, "c": 12.472}, "sites": [["Cs", "4c", 0.212, 0.25, 0.0115], ["Bi", "4c", 0.0238, 0.25, 0.1366], ["Bi", "4c", 0.1237, 0.25, 0.6937], ["Bi", "4c", 0.4255, 0.25, 0.9062], ["Se", "4c", 0.0633, 0.25, 0.9154], ["Se", "4c", 0.1561, 0.25, 0.4714], ["Se", "4c", 0.3011, 0.25, 0.2526], ["Se", "4c", 0.388, 0.25, 0.6942], ["Se", "4c", 0.4808, 0.25, 0.139]]}}, "measured": ["Measured at an unlisted temperature: a = 22.740 Å, b = 4.171 Å and c = 12.472 Å (Kim et al., Chemical Communications, 2006; COD 7100873). The relaxed volume is 2.3% smaller. In the measured cell, the relaxed fractional coordinates put every atom within 0.05 Å of its measured place."], "notes_on_the_results": {"notes": ["Relaxed CsBi₃Se₅: space group Pnma, 36 atoms in the primitive cell, 32.10 Å³ per atom, 6.64 g/cm³", "Neighbours: Cs has 8 Se at 3.59 to 3.83 Å. Bi1 and Bi3 have 6 Se at 2.79 to 3.10 Å [BiSe₆ octahedron, uneven bonds, angles 84 to 94°]. Bi2 has 6 Se at 2.78 to 3.18 Å [BiSe₆ octahedron, uneven bonds, angles 81 to 96°]. Se1 has 4 Bi (1 at 2.86, 2 at 2.93 and 1 at 3.02 Å) and 1 Cs at 3.59 Å. Se2 and Se4 have 3 Bi at 2.79 to 2.94 Å and 2 Cs at 3.65 to 3.83 Å. Se3 has 2 Bi at 2.78 Å (96° apart) and 3 Cs (1 at 3.60 and 2 at 3.80 Å). Se5 has 6 Bi at 2.96 to 3.18 Å.", "Formation energy: −0.575 eV per atom, from bcc Cs (space group Im-3m), rhombohedral Bi (space group R-3m) and trigonal Se (space group P3_121).", "Magnetism: no moments survive from a start with parallel spins.", "Band gap (PBEsol): 0.92 eV, indirect, from a point near k = (0, 0.17, 0.26) to the zone-boundary point k = (0, 0, 0.5). At their nearest, the two edges' k-points lie 0.29 Å⁻¹ apart. The least direct gap is 1.04 eV, at a point near k = (0, 0, 0.46). Spin–orbit coupling, which is left out, may narrow or close this gap. In our tests on 266 insulators with bismuth, pooled over methods from PBE and r²SCAN to hybrids and G₀W₀, it took 0.45 eV off the gap in the median, and up to 1.7. Here k is in the reciprocal axes of the conventional cell."]}, "run_times": {"this_calculation": ["The learned potential PET-MAD, first guess at the structure, which DFT may not use (36 atoms): 13 s on 4 vCPUs (AMD EPYC).", "VASP, PBEsol single point, 2 runs (36 atoms): 4.8 min (6 k-points, spin-polarised, light settings) and 11 min (20 k-points) on 32 vCPUs (AMD EPYC).", "The learned potential PET-OMat, finite-difference Hessian to precondition DFT's relaxation (36 atoms): 13 s on 4 vCPUs (AMD EPYC).", "VASP, PBEsol relaxation (36 atoms, 6 k-points, 4 steps): 14 min on 32 vCPUs (AMD EPYC).", "VASP, PBEsol single point with band energies (36 atoms, 20 k-points, bands at 116 k-points): 46 min on 32 vCPUs (AMD EPYC).", "Together these used 41 vCPU-hours."]}}